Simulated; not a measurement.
{"formula": "Cs2NaRhBr6", "space_group": "P-3m1", "property": "spin–orbit splittings at the band edges", "method": {"name": "r²SCAN with spin–orbit coupling", "program": "dft", "known_error": "In our tests on 11 semiconductors with no atom heavier than tellurium, r²SCAN's split-off energies were typically 5% under the measured ones (in Carrier and Wei, arXiv:cond-mat/0403409), while its gaps are usually too narrow, and its spin splittings have had only one test against measurement (Sakano et al., arXiv:1205.3005)."}, "notes": ["The bands, and so the gap, were made self-consistent with spin–orbit coupling, with no atom moved.", "The crystal has an inversion, which with time reversal keeps every level twofold, so no band's spins are split.", "The remaining notes are on the crystal's structure and ground state.", "In our tests on compounds of Rh, Ir, Pd, Pt or Au with oxygen or a halogen, the gap in r²SCAN+rVV10 was typically 30 to 50% narrower than HSE06's, which may itself be too wide."], "values": {"r²SCAN_gap_without_the_coupling_eV": 1.76, "r²SCAN_gap_with_the_coupling_eV": 1.71, "valence_top_at": "M", "conduction_bottom_at": "L", "valence_spin_splitting_meV": 0, "valence_spin_splitting_coefficient_α_eV_Å": 0, "conduction_spin_splitting_meV": 0, "conduction_spin_splitting_coefficient_α_eV_Å": 0}, "structure": {"cell": {"a": 7.46, "c": 6.652}, "sites": [["Cs", "2d", "1/3", "2/3", 0.2593], ["Na", "1a", 0, 0, 0], ["Rh", "1b", 0, 0, 0.5], ["Br", "6i", 0.1613, 0.8387, 0.7124]], "relaxed_in": "r²SCAN+rVV10", "starting_structure": "a calculated one, made by putting other elements into a structure from the Materials Project or the Crystallography Open Database and relaxing it with the learned potential PET-OMat"}, "ground_state": {"method": "r²SCAN+rVV10", "program": "dft", "energy_above_hull_meV_per_atom": 5, "magnetic_order": "none"}, "notes_on_the_results": {"notes": ["Without the coupling, neither edge is a threefold level that lies clear of the other bands, so no split-off energy is given."]}, "run_times": {"this_property": ["r²SCAN single point, 2 runs (10 atoms): 10 s (36 k-points) and 16 s (150 k-points) on 4 vCPUs (Intel Xeon).", "r²SCAN single point with band energies, 2 runs (10 atoms, 36 k-points): 18 s (bands at 21 k-points) and 20 s (bands at 41 k-points) on 4 vCPUs (Intel Xeon).", "r²SCAN+SOC single point with band energies (10 atoms, 36 k-points, with a search for the band edges over many further k-points): 7 s on 16 vCPUs (Intel Xeon).", "Together these used 6.1 vCPU-minutes."]}}